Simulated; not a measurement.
{"formula": "LaAu4Ge2", "space_group": "P4_2/mnm", "property": "orbital make-up of the electronic states", "method": {"name": "r²SCAN, with Löwdin's projections of the states", "program": "our DFT code", "known_error": "In our tests on 61 crystals, our DFT code and VASP agreed within 0.05 eV on a centre and 1 point on a share nine times in ten, but another choice of orbitals often changes a share by 10 to 60% of itself, and typically moves a centre by 0.1 eV, or by 0.3 for an early metal's d and 0.7 for a metal's p."}, "notes": ["Our DFT code projects the states on free atoms' orbitals, made orthogonal by Löwdin's method, and our own script averages over energy, so counts and shares are approximate.", "A shell's centre is the mean energy of the middle 80% of its filled states, over all its element's atoms, and its marks are the means around their 10% and 90% points. Its count includes its share of the bonds, so a formally empty shell has one too.", "Energies are from the Fermi level, and states are counted down to −12 eV, or −17 for La 5d, Ge 4s and Ge 4p. A shell may have gaps between its marks, so its centre is a mean and needn't be a level. Weight in a distant band can pull a mark far out, and the centre too.", "Densities of states are of both spins, and are converged to about 5%, except beside narrow peaks and in dips. Those at the Fermi level are averaged over about 0.1 eV, so beside a steep edge they take in its tail.", "The rest of the states lies in shells that aren't named, such as most elements' outer s, or in no orbital, as between the atoms. Most metals' empty p shells aren't projected on, so their neighbours' counts and shares take in part of that weight.", "The d shell of La is wide enough to take in part of the neighbours' states, so its weight in the filled states and at the Fermi level can be too high.", "The f shell of La is empty in the free atom, so its count is mixed in from other states, and its weight in the filled states and at the Fermi level depends much on the projection.", "These states are calculated without spin–orbit coupling, which would split Au 5d."], "caution": "The crystal's structure or ground state is in some doubt; see the notes after the results.", "values": {"filled_shells": {"La 5d": {"electrons_per_atom": 2.2, "centre_eV": -2.75, "lower_mark_eV": -8.1, "upper_mark_eV": -0.3}, "La 4f": {"electrons_per_atom": 0.2, "centre_eV": -1.98, "lower_mark_eV": -5.8, "upper_mark_eV": -0.2}, "Au 5d": {"electrons_per_atom": 9.6, "centre_eV": -4.76, "lower_mark_eV": -6.3, "upper_mark_eV": -3.0}, "Ge 4s": {"electrons_per_atom": 1.5, "centre_eV": -8.85, "lower_mark_eV": -10.5, "upper_mark_eV": -2.2}, "Ge 4p": {"electrons_per_atom": 3.1, "centre_eV": -3.46, "lower_mark_eV": -6.8, "upper_mark_eV": -0.4}}, "states_at_the_fermi_level_per_eV_per_atom": 0.39, "mean_states_per_eV_per_atom_in_ranges_from_the_fermi_level": {"−1.5 to 0 eV": 0.49, "−0.3 to 0 eV": 0.51, "0 to 0.3 eV": 0.25, "0 to 1.5 eV": 0.33}, "shares_at_the_fermi_level_percent": {"Ge 4p": 36, "La 5d": 23, "Au 5d": 17, "Ge 4s": 4, "La 4f": 4, "the rest": 16}, "states_at_the_fermi_level_per_eV_per_atom_of_its_element": {"La 5d": 0.62, "La 4f": 0.095, "Au 5d": 0.12, "Ge 4s": 0.06, "Ge 4p": 0.49}}, "structure": {"cell": {"a": 8.121, "c": 4.245}, "sites": [["La", "2a", 0, 0, 0], ["Au", "8i", 0.1746, 0.5737, 0], ["Ge", "4f", 0.2755, 0.2755, 0]], "relaxed_in": "r²SCAN", "starting_structure": "a calculated one from the Alexandria database"}, "ground_state": {"method": "r²SCAN", "program": "our DFT code", "energy_above_hull_meV_per_atom": 61, "magnetic_order": "none"}, "notes_on_the_results": {"notes": ["Within 1.5 eV of the Fermi level the density of states, per eV and atom and averaged over about 0.1 eV, is highest (0.60) at −0.45 eV. Within 1.5 eV of the Fermi level it is lowest (0.20) at +0.20 eV.", "The remaining notes are on the crystal's structure and ground state.", "Another structure of this formula, one from Alexandria in space group Cmmm, lies 47 meV per atom below the crystal."]}, "run_times": {"this_property": ["Our DFT code, r²SCAN single point with density of states (14 atoms, 225 k-points, 1,024-point k-mesh for the density of states): 54 s on 16 vCPUs (Intel Xeon)."]}}